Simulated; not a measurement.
{"formula": "VAl10", "space_group": "Fd-3m", "property": "vacancy", "of": {"defect": "V vacancy", "charge": 0}, "method": {"name": "r²SCAN supercell, relaxed in a fixed cell", "program": "dft", "known_error": "In 25 pure metals the vacancy's energy was 0.3 eV from the measured one on average and up to 1.1 eV off; no alloy or metallic compound was checked, and of magnetic compounds only two oxides, whose O vacancies were 0.3 and 0.9 eV too high."}, "notes": ["It is in a supercell of 88 atoms that repeats every 10.1 Å.", "In the compound the chemical potential of V is at most its element's, and wherever it is lower, the vacancy costs less by as much."], "structure": {"origin_choice": 2, "cell": {"a": 14.339}, "sites": [["V", "16c", 0, 0, 0], ["Al", "16d", 0.5, 0.5, 0.5], ["Al", "48f", 0.2649, 0.125, 0.125], ["Al", "96g", 0.0597, 0.0597, 0.8233]], "relaxed_in": "r²SCAN", "starting_structure": "a calculated one from the Materials Project"}, "values": {"formation_energy_with_its_atom_put_in_its_element_eV": 2.78, "the_same_with_no_atom_moved_eV": 3.09, "element_as": "bcc V (space group Im-3m)", "change_of_net_moment_muB": 0.0}, "ground_state": {"method": "r²SCAN", "program": "dft", "energy_above_hull_meV_per_atom": 25, "magnetic_order": "none"}, "notes_on_the_results": {"notes": ["Relaxing moves the nearest atoms: 12 Al by between 0.11 Å inwards and 0.02 Å outwards.", "A learned potential (PET-OMat) gave DFT its first guess, and found no other low minimum by pushing the atoms around this vacancy."]}, "run_times": {"this_property": ["The learned potential PET-OMat, relaxations of a supercell with a vacancy (87 atoms, 1 defect position): 30 s on 16 vCPUs (Intel Xeon).", "r²SCAN relaxation in a fixed cell, 2 runs (18 k-points, 4 steps): 25 s (87 atoms) and 30 s (88 atoms) on 16 vCPUs (AMD EPYC).", "r²SCAN single point, 5 runs: from 17 s (44 atoms, 192 k-points) to 66 s (87 atoms, 96 k-points) on 16 vCPUs (AMD EPYC), summing to 3.3 min.", "r²SCAN single point (44 atoms, 36 k-points): 20 s on 4 vCPUs (AMD EPYC).", "Together these used 76 vCPU-minutes.", "Its runs, timed or not, include those on the perfect crystal, but not any shared ones behind its element's energy."]}}